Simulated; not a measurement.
{"formula": "La4Ni3RuSi4", "space_group": "P-4m2", "property": "plasma frequency and Fermi velocity", "method": {"name": "r²SCAN", "program": "The DFT code and BoltzTraP2 26.3.1", "known_error": "In our tests on 28 metals, its plasma frequencies missed the measured ones by 13% in the median and were mostly too high, most of all in the magnets Fe and FeSn, at 1.7 and 2.6 times the measured."}, "notes": ["BoltzTraP2 interpolated the bands from 98 irreducible k-points. The sums over the Fermi surface are at 300 K, without spin–orbit coupling. The plasma frequency is Drude's, unscreened. All electrons are taken to have one mean free path λ, which isn't calculated. Correlations that make electrons heavier are left out.", "These are the figures of the magnetic order that is given, and can change much with that order."], "caution": "The crystal's structure or ground state is in some doubt; see the notes after the results.", "structure": {"cell": {"a": 4.127, "c": 14.456}, "sites": [["La", "2g", 0, 0.5, 0.1512], ["La", "2g", 0, 0.5, 0.6598], ["Ni", "1a", 0, 0, 0], ["Ni", "1b", 0.5, 0.5, 0], ["Ni", "1c", 0.5, 0.5, 0.5], ["Ru", "1d", 0, 0, 0.5], ["Si", "2g", 0, 0.5, 0.4147], ["Si", "2g", 0, 0.5, 0.9204]], "relaxed_in": "r²SCAN", "starting_structure": "a calculated one, made by putting other elements into a structure from the Materials Project or the Crystallography Open Database and relaxing it with the learned potential PET-OMat"}, "values": {"plasma_frequency_eV": 2.29, "rms_fermi_velocity_1e5_m_per_s": 2.63, "resistivity_times_mean_free_path_1e-16_ohm_m2": 27.1, "lowest_plasma_frequency_eV": 1.76, "highest_plasma_frequency_eV": 2.51, "resistivity_times_mean_free_path_along_best_axis_1e-16_ohm_m2": 22.0, "resistivity_times_mean_free_path_along_worst_axis_1e-16_ohm_m2": 51.3, "spin_polarisation_of_current_percent": -3}, "ground_state": {"method": "r²SCAN", "program": "dft", "energy_above_hull_meV_per_atom": 40, "magnetic_order": "ferromagnetic", "kind_of_order_is_decided_in_this_method": false}, "notes_on_the_results": {"notes": ["The plasma frequency is 2.51 eV in the ab plane and 1.76 along c, with a root mean square of 2.29.", "The resistivity times λ is 22.0 × 10⁻¹⁶ Ω m² in the ab plane and 51.3 along c, with a harmonic mean of 27.1.", "The mean plasma frequency is 1.59 eV for the majority spin and 1.65 eV for the minority spin, which add in squares. In these sums the two spins have 0.36 and 0.24 states per eV and atom, with root-mean-square velocities of 2.37 and 2.97 × 10⁵ m/s. With one relaxation time, the current's spin polarisation is 3%, in favour of the minority spin.", "The remaining notes are on the crystal's structure and ground state.", "The magnetic order is undecided, since the lowest states are too close to rank with confidence. DFT often gives a metal weak moments that the real one lacks, so this one's may not be real."]}, "run_times": {"this_property": ["r²SCAN single point with band energies, 3 runs (12 atoms, 392 k-points, spin-polarised): from 37 s (bands at 44 k-points) to 2.0 min (bands at 320 k-points) on 16 vCPUs (AMD EPYC), summing to 3.5 min.", "BoltzTraP2, band interpolation and Boltzmann transport, 2 runs (12 atoms, 16 bands): 5 s (44 irreducible k-points) and 5 s (98 irreducible k-points) on 4 vCPUs (AMD EPYC).", "Together these used 57 vCPU-minutes."]}}